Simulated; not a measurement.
{"formula": "Y4Al4O11", "space_group": "P1", "property": "relaxed structure and formation energy", "method": {"name": "r²SCAN", "program": "dft", "known_error": "On oxides and halides in our tests, it missed measured formation enthalpies by 0.07 eV per atom and volumes by 1% on average. Its competing phases and elements may have used any of our builds. Put on one zero, their energies agreed within 0.13 meV per atom in nine of ten, but about one magnetic run in fifty ended in another state."}, "notes": ["A learned potential took the relaxation's first steps, and DFT finished it. No distortion of lower symmetry was looked for, except any that an order of spins or orbitals brings, so the crystal may be unstable against one.", "The hull is built from a list of measured and predicted phases of these elements, in the same method. Most of those were relaxed by a learned potential and then loosely by DFT, which in a few left the potential's cell as it was.", "In our tests the cohesive energies of 22 transition metals missed by 0.4 eV per atom on average, and a compound carries its elements' errors in proportion.", "A label such as Y1 counts that element's sites, in the structure's order.", "The formation energy is relative to hcp Y (ferromagnetic in r²SCAN, unlike the real metal; the moments lower that metal by about 40 meV per Y atom), fcc Al and O₂ molecules.", "Our list of phases has no other structure of this formula, so none was compared.", "The gap in r²SCAN is typically 20 to 30% too narrow, by our tests."], "values": {"formation_energy_eV_per_atom": -3.456, "energy_above_hull_meV_per_atom": 82, "cohesive_energy_eV_per_atom": 6.72, "band_gap_eV": 2.2, "gap_is_direct": false, "least_direct_gap_eV": 2.46, "density_g_per_cm3": 5.23, "volume_Å3_per_atom": 10.68, "magnetic_order": "none", "dimensions_of_bonding": 3, "is_polar": true, "nearest_neighbours_Å": {"Al–O": 1.88, "Y–O": 2.25}, "neighbours": {"Y1": "8 O at 2.25 to 2.59 Å [2 more O at 3.00 to 3.07 Å]", "Y2": "7 O at 2.27 to 2.58 Å and 6 Al at 3.01 to 3.24 Å [1 more O at 2.97 Å]", "Y3": "9 O (7 at 2.26 to 2.63 and 2 at 2.97 to 3.05 Å) and 4 Al at 3.00 to 3.15 Å [2 more O at 3.22 to 3.26 Å]", "Y4": "7 O at 2.25 to 2.59 Å and 2 Al at 3.01 and 3.03 Å [1 more O at 2.99 Å]", "Al1 and Al4": "6 O at 1.89 to 1.92 Å [AlO₆ octahedron]", "Al2 and Al3": "5 O at 1.88 to 1.92 Å and 6 Y at 3.00 to 3.25 Å [AlO₅ square pyramid]", "O1, O5 and O11": "2 Al at 1.89 to 1.91 Å (152 to 153° apart) and 2 Y at 2.25 to 2.33 Å", "O2, O3, O4, O7, O8, O9 and O10": "2 Al at 1.90 to 1.92 Å (152 to 154° apart) and 3 Y at 2.28 to 2.63 Å", "O6": "2 Al at 1.88 and 1.89 Å (154° apart) and 4 Y (2 at 2.27 to 2.35 and 2 at 2.97 to 3.05 Å)"}, "shortest_distances_of_other_pairs_Å": {"Y–Y": 3.61, "Al–Al": 3.68}, "lowest_mixture_of_other_formulas": [{"formula": "YAlO3", "space_group": "Pnma", "share_of_atoms": 0.936, "formation_energy_eV_per_atom": -3.638, "structure_is_from": "the Materials Project"}, {"formula": "YAl2", "space_group": "Fd-3m", "share_of_atoms": 0.035, "formation_energy_eV_per_atom": -0.581, "structure_is_from": "the Materials Project"}, {"formula": "Y2O3", "space_group": "Ia-3", "share_of_atoms": 0.029, "formation_energy_eV_per_atom": -3.871, "structure_is_from": "the Materials Project"}], "energy_above_that_mixture_meV_per_atom": 82}, "structure": {"cell": {"a": 5.183, "b": 5.309, "c": 7.375, "alpha": 89.96, "beta": 89.92, "gamma": 89.84}, "sites": [["Y", "1a", 0, 0, 0], ["Y", "1a", 0.0222, 0.1017, 0.5], ["Y", "1a", 0.4956, 0.6001, 0.5039], ["Y", "1a", 0.5221, 0.4998, 0.0019], ["Al", "1a", 0.0102, 0.5513, 0.2509], ["Al", "1a", 0.0111, 0.5493, 0.7503], ["Al", "1a", 0.5112, 0.0492, 0.751], ["Al", "1a", 0.5113, 0.0505, 0.2516], ["O", "1a", 0.0941, 0.5709, 0.0002], ["O", "1a", 0.2194, 0.8424, 0.294], ["O", "1a", 0.2186, 0.8432, 0.707], ["O", "1a", 0.3032, 0.3432, 0.2966], ["O", "1a", 0.4267, 0.0738, 0], ["O", "1a", 0.5908, 0.0321, 0.5018], ["O", "1a", 0.7177, 0.7579, 0.7944], ["O", "1a", 0.7194, 0.7603, 0.2058], ["O", "1a", 0.8018, 0.2588, 0.7934], ["O", "1a", 0.8037, 0.2583, 0.2066], ["O", "1a", 0.9266, 0.531, 0.5004]], "relaxed_in": "r²SCAN", "before_relaxation": {"source": "a calculated one from the Open Quantum Materials Database", "space_group": "P1", "cell": {"a": 5.186, "b": 5.317, "c": 7.391, "alpha": 89.93, "beta": 89.93, "gamma": 89.75}, "sites": [["Y", "1a", 0, 0, 0], ["Y", "1a", 0.023, 0.103, 0.5003], ["Y", "1a", 0.4958, 0.6004, 0.5058], ["Y", "1a", 0.5234, 0.5009, 0.0018], ["Al", "1a", 0.0108, 0.5521, 0.2513], ["Al", "1a", 0.0137, 0.5488, 0.7504], ["Al", "1a", 0.5105, 0.0518, 0.7509], ["Al", "1a", 0.5115, 0.0515, 0.2519], ["O", "1a", 0.0948, 0.5702, 0.0005], ["O", "1a", 0.2194, 0.8437, 0.294], ["O", "1a", 0.2191, 0.8446, 0.7077], ["O", "1a", 0.304, 0.3445, 0.2976], ["O", "1a", 0.427, 0.0751, 0.0001], ["O", "1a", 0.5906, 0.0348, 0.5022], ["O", "1a", 0.7177, 0.7583, 0.7942], ["O", "1a", 0.7193, 0.761, 0.2058], ["O", "1a", 0.8029, 0.2596, 0.793], ["O", "1a", 0.8049, 0.2587, 0.2068], ["O", "1a", 0.9274, 0.533, 0.5006]]}}, "notes_on_the_results": {"notes": ["Through its 7 to 9 O, each Y shares faces with 1 to 3 Al, edges with 3 to 5 Y and 4 Al, and corners with 4 to 10 Y and 1 to 3 Al. Through its 6 O, Al1 shares faces with 3 Y, edges with 3 Y, and corners with 2 Y and 6 Al (Al–O–Al 152 to 153°). Through their 5 O, Al2 and Al3 each share a face with 1 Y, edges with 4 Y, and corners with 3 Y and 5 Al (Al–O–Al 152 to 154°). Through its 6 O, Al4 shares faces with 2 Y, edges with 5 Y, and corners with 1 Y and 6 Al (Al–O–Al 152 to 154°).", "No moments survive from a start with parallel spins.", "The band gap is indirect, from the zone-boundary point k = (0.5, 0.5, 0.5) to Γ. The least direct gap lies at the zone-boundary point k = (0.5, 0.5, 0.5). Here k is in the reciprocal axes of the conventional cell."]}, "run_times": {"relaxation_and_ground_state": ["The learned potential PET-MAD, first guess at the structure, which DFT may not use (19 atoms): 16 s on 4 vCPUs (Intel Xeon).", "r²SCAN single point, 2 runs (19 atoms): 9 s (48 k-points, spin-polarised) and 12 s (192 k-points) on 16 vCPUs (AMD EPYC).", "r²SCAN relaxation (19 atoms, 48 k-points, 7 steps): 11 s on 16 vCPUs (AMD EPYC).", "r²SCAN single point with band energies, 2 runs (19 atoms, 48 k-points): 8 s (bands at 39 k-points) and 11 s (bands at 155 k-points) on 16 vCPUs (AMD EPYC).", "Together these used 15 vCPU-minutes."]}}